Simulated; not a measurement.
{"material": "amorphous Ge₅₀Te₅₀", "family": "infrared chalcogenide glasses", "design": {"base": "Te", "second": "Ge", "second_percent": 50, "third": null, "third_percent": 0, "fourth": null, "fourth_percent": 0}, "nominal_atomic_percent": {"Ge": 50.0, "Te": 50.0}, "method": "One cell of this glass, which learned potentials quenched from the melt and DFT then relaxed. One cell's values scatter about the glass's. The melts were cooled under a load, which was chosen to bring six trial glasses near their measured densities. So fast a quench leaves more disorder than a real glass has, and the composition may really crystallise or unmix. VASP then calculated the cells in r²SCAN+rVV10 at one k-point, without spin. A cell counts as relaxed if no force is over 0.15 eV/Å. A learned potential proposes how the ions follow a strain or a field, and directions in which it slides are pinned. That can leave one cell's modulus a fifth too high. The moduli are Voigt's averages, an upper bound. Neighbours are counted within 0.4 Å of the sum of their covalent radii but not across four-membered rings, and their means are over the atoms. The mean bond length averages each kind of bond's median. The formation energy is from the elements' crystals and molecules, whose runs had their own cutoff and k-meshes, with no correction. The electrons' responses are plain r²SCAN's. The spectrum is of independent electrons on a finer mesh, with the empty bands raised by HSE06's shift. Tauc's line is fitted where α is 100,000 to 400,000 per cm. The index is at 1550 nm, from that spectrum alone. The index leaves out the defects' absorption, below the Tauc gap or under 0.25 eV in r²SCAN. A nearly gapless cell's index can be a fifth from the others'.", "check_against_measurements": {"summary": "Against measurements on chalcogenide films and glasses, this method's mean error, and its root-mean-square error in a change, were: density 3% low and 4% (32 cases, and 1 with no value); Young's modulus 14% low and 20% (32 cases); index 7% high and 11% (18 cases); dielectric constant κ 4% high and 24% (8 cases, and 2 with no value); Tauc gap 22% low and 29% (27 cases). Over amorphous materials of all sorts, they were 1% high and 2% for 50 bond lengths, and 1% high and 13% for 53 coordination numbers. Between like materials the Tauc gap did no better than predicting no change. There were too few cases to judge dielectric constant κ. No formation energy or thermal conductivity was compared.", "properties": {"density": {"bar": "met", "least_change_taken_as_resolved": "10%"}, "Young's modulus": {"bar": "missed, with an error in a change of 20%, against a bar of 13% and 44% for predicting no change", "least_change_taken_as_resolved": "22%"}, "refractive index": {"bar": "missed, with an error in a change of 11%, against a bar of 3.5% and 22% for predicting no change", "least_change_taken_as_resolved": "13%"}, "mean bond length": {"bar": "missed, with an error in a change of 2.7% among films, against a bar of 2% and 22% for predicting no change", "least_change_taken_as_resolved": "4%"}, "mean coordination number": {"bar": "missed, with an error in a change of 13% (15% among films), against a bar of 10% and 69% for predicting no change", "least_change_taken_as_resolved": "17%"}}, "failed": {"Tauc gap, between like materials": "an error in a change of 29%, against a bar of 9% and 24% for predicting no change"}}, "doubts": ["Its gap in r²SCAN is under 0.25 eV on the spectrum's finer mesh, and defect levels often inflate such a cell's ε∞, which here is 18.7."], "atoms_in_the_cell": {"Ge": 50, "Te": 50}, "density_g_per_cm3": 5.441, "youngs_modulus_gpa": 26.48, "mean_coordination": 3.06, "mean_bond_length_angstrom": 2.682, "formation_energy_ev_per_atom": 0.063, "static_dielectric_constant": 32.201, "refractive_index": 4.594, "tauc_gap_ev": 0.485, "bulk_modulus_gpa": 20.002, "shear_modulus_gpa": 10.349, "electronic_dielectric_constant": 18.665, "hse06_gap_between_levels_at_gamma_ev": 0.377, "failures": [], "structure_from_the_learned_potential": {"cubic_cell_side_angstrom": 14.435, "positions_angstrom": {"Ge": [[4.518, 5.673, 2.186], [12.221, 7.305, 2.375], [3.798, 0.81, 3.954], [5.076, 8.655, 11.499], [4.351, 11.819, 13.167], [3.445, 5.207, 10.366], [10.105, 11.634, 2.989], [9.743, 5.097, 6.079], [4.247, 2.645, 13.828], [0.901, 12.026, 5.259], [1.443, 2.187, 6.854], [1.044, 2.634, 10.469], [5.854, 10.166, 0.106], [11.111, 5.654, 4.066], [0.325, 11.291, 12.115], [10.292, 12.105, 8.23], [3.953, 1.996, 7.517], [12.268, 13.147, 7.354], [1.823, 10.524, 3.508], [9.007, 11.438, 6.281], [13.844, 11.199, 7.305], [4.313, 10.204, 4.025], [0.004, 7.159, 10.583], [11.788, 3.9, 0.434], [1.893, 8.489, 0.378], [7.097, 8.657, 5.179], [12.975, 1.718, 3.508], [12.722, 5.32, 9.965], [14.288, 4.023, 3.745], [1.597, 0.049, 0.937], [11.381, 4.421, 7.942], [2.135, 8.873, 6.499], [4.05, 3.171, 3.122], [12.466, 12.982, 0.688], [8.392, 12.562, 0.139], [1.492, 8.521, 8.933], [11.37, 1.231, 10.963], [11.381, 10.439, 11.739], [12.657, 0.63, 8.816], [11.712, 14.119, 5.056], [10.748, 10.042, 9.402], [3.142, 1.905, 11.689], [7.863, 11.368, 11.003], [8.976, 8.393, 1.647], [9.135, 4.466, 11.412], [6.128, 3.605, 4.792], [7.332, 4.522, 8.338], [8.002, 4.173, 1.046], [9.301, 10.704, 13.149], [5.593, 0.869, 0.528]], "Te": [[1.359, 4.503, 8.651], [10.595, 6.498, 0.415], [4.927, 4.507, 7.17], [3.177, 11.355, 6.548], [8.35, 9.133, 9.716], [2.193, 2.76, 0.962], [4.18, 13.569, 1.94], [6.583, 10.797, 6.745], [0.996, 10.978, 1.107], [2.165, 14.082, 12.702], [12.599, 2.407, 6.861], [4.407, 8.515, 1.54], [9.041, 13.665, 4.92], [0.817, 0.359, 9.141], [13.192, 3.212, 11.703], [12.729, 12.228, 3.517], [4.208, 7.793, 5.281], [9.72, 2.827, 9.426], [14.125, 5.511, 1.582], [4.852, 1.126, 9.866], [10.741, 3.267, 2.897], [7.209, 1.832, 2.267], [1.644, 5.92, 12.271], [10.725, 6.499, 11.167], [8.454, 2.824, 5.821], [11.053, 10.055, 0.901], [6.73, 13.928, 13.071], [8.635, 13.499, 9.606], [4.018, 7.649, 9.229], [5.22, 11.266, 10.629], [13.315, 1.222, 0.799], [6.733, 5.271, 10.865], [8.22, 6.906, 7.181], [2.752, 9.593, 12.518], [5.354, 0.314, 5.989], [6.888, 5.814, 3.452], [7.17, 11.35, 2.098], [7.806, 8.562, 13.57], [12.476, 8.841, 7.922], [10.119, 14.226, 1.036], [0.333, 8.682, 4.598], [12.412, 12.807, 11.943], [2.239, 4.212, 4.841], [1.293, 0.24, 4.631], [5.564, 4.908, 14.201], [1.156, 11.15, 9.481], [9.976, 9.503, 4.802], [9.377, 2.785, 13.384], [13.397, 8.863, 12.489], [13.277, 5.633, 5.574]]}}, "structure_relaxed_by_dft": {"cubic_cell_side_angstrom": 14.511, "positions_angstrom": {"Ge": [[4.405, 5.617, 2.019], [12.095, 7.317, 2.291], [3.826, 0.859, 3.862], [4.755, 8.709, 11.946], [4.334, 12.126, 13.364], [3.478, 5.329, 10.629], [10.241, 11.842, 3.056], [9.958, 4.911, 6.013], [4.19, 2.677, 13.759], [0.722, 11.562, 5.321], [1.504, 2.38, 6.568], [1.193, 2.709, 10.268], [5.66, 10.342, 0.297], [11.236, 5.603, 3.988], [0.061, 11.489, 12.257], [10.202, 11.935, 8.553], [4.008, 2.133, 7.376], [12.275, 12.936, 7.909], [2.469, 10.65, 3.2], [9.095, 11.399, 6.439], [13.809, 11.041, 7.544], [4.902, 10.701, 4.883], [0.035, 7.209, 10.869], [11.75, 4.01, 0.215], [1.544, 8.754, 0.478], [7.472, 8.442, 5.442], [13.285, 1.719, 3.119], [12.926, 5.542, 9.718], [14.449, 4.061, 3.505], [1.471, 0.132, 0.749], [11.817, 4.08, 7.593], [2.381, 8.878, 6.64], [4.145, 3.209, 3.028], [12.46, 13.291, 0.4], [8.39, 12.631, 0.139], [1.471, 8.49, 9.082], [11.796, 1.442, 10.927], [11.255, 10.281, 11.928], [12.875, 0.683, 8.707], [11.649, 13.772, 5.651], [10.666, 9.796, 9.604], [3.187, 1.917, 11.584], [7.808, 11.162, 11.185], [8.853, 8.532, 1.911], [9.336, 4.355, 11.35], [6.147, 3.773, 4.716], [7.466, 4.351, 8.354], [7.898, 4.276, 0.854], [9.217, 10.601, 13.398], [5.547, 0.9, 0.39]], "Te": [[1.63, 4.723, 8.657], [10.245, 6.473, 0.517], [5.059, 4.65, 7.115], [3.151, 11.439, 6.849], [8.282, 8.846, 9.939], [2.151, 2.867, 0.837], [4.069, 13.686, 1.814], [6.698, 10.538, 7.037], [0.694, 11.28, 1.281], [2.069, 14.207, 12.594], [12.516, 1.746, 6.204], [4.072, 8.692, 1.711], [9.053, 13.748, 5.31], [0.963, 0.451, 8.928], [13.505, 3.52, 11.498], [12.832, 12.646, 3.581], [4.602, 7.956, 5.428], [9.906, 2.67, 9.373], [14.142, 5.682, 1.413], [4.951, 1.273, 9.732], [10.928, 3.226, 2.717], [7.119, 1.919, 2.14], [1.771, 6.16, 12.558], [11.068, 6.316, 11.483], [8.46, 2.805, 5.622], [10.994, 10.105, 1.063], [6.803, 14.064, 13.071], [8.414, 13.312, 9.739], [4.044, 7.794, 9.496], [5.173, 11.231, 10.882], [13.376, 1.418, 0.294], [6.969, 5.257, 10.836], [8.575, 6.717, 7.325], [2.548, 9.979, 12.808], [5.448, 0.439, 5.884], [6.812, 5.954, 3.228], [7.145, 11.514, 2.204], [7.536, 8.57, 13.958], [12.493, 8.708, 8.075], [10.072, 14.291, 1.18], [0.755, 8.86, 4.506], [11.976, 12.793, 11.999], [2.32, 4.417, 4.666], [1.423, 0.349, 4.691], [5.41, 4.983, 14.037], [0.989, 11.137, 9.638], [10.152, 9.581, 4.891], [9.409, 2.747, 13.423], [13.429, 8.947, 12.752], [13.428, 5.494, 5.489]]}}, "run_times": ["melt and quench on a learned NEP in LAMMPS, and an anneal on PET-MAD-S 1.6, 6 runs (100 atoms): 728 to 1,445 s each on 4 vCPUs (AMD EPYC, Intel Xeon).", "r²SCAN+rVV10 relaxation in VASP, 6 runs (100 atoms): 580 to 1,070 s each on 16 vCPUs (AMD EPYC, Intel Xeon).", "r²SCAN response to a field in VASP, 2 runs (100 atoms): 2,903 to 3,787 s each on 16 vCPUs (AMD EPYC).", "r²SCAN+rVV10 force constants in VASP, 2 runs (100 atoms): 477 to 485 s each on 16 vCPUs (AMD EPYC, Intel Xeon).", "r²SCAN+rVV10 elastic constants in VASP, 6 runs (100 atoms): 904 to 1,262 s each on 16 vCPUs (AMD EPYC).", "HSE06 levels in VASP, 4 runs (100 atoms): 164 to 262 s each on 16 vCPUs (AMD EPYC, Intel Xeon).", "r²SCAN optical spectrum in VASP, 4 runs (100 atoms): 359 to 683 s each on 16 vCPUs (AMD EPYC).", "r²SCAN response to a field in VASP, with no result, 2 runs: 55 to 147 s each on 16 vCPUs (AMD EPYC, Intel Xeon)."]}